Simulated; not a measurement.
{"formula": "Ca2ScSbO6", "space_group": "P2_1/c", "property": "spin–orbit splittings at the band edges", "method": {"name": "r²SCAN with spin–orbit coupling", "program": "dft", "known_error": "In our tests on 11 semiconductors with no atom heavier than tellurium, r²SCAN's split-off energies were typically 5% under the measured ones (in Carrier and Wei, arXiv:cond-mat/0403409), while its gaps are usually too narrow, and its spin splittings have had only one test against measurement (Sakano et al., arXiv:1205.3005)."}, "notes": ["The bands, and so the gap, were made self-consistent with spin–orbit coupling, with no atom moved.", "The crystal has an inversion, which with time reversal keeps every level twofold, so no band's spins are split.", "Coordinates of k are in the reciprocal axes of the conventional cell.", "The remaining notes are on the crystal's structure and ground state.", "The gap in r²SCAN is typically 20 to 30% too narrow, by our tests."], "structure": {"cell": {"a": 5.49, "b": 5.643, "c": 9.582, "beta": 124.95}, "sites": [["Ca", "4e", 0.2624, 0.05, 0.7497], ["Sc", "2a", 0, 0, 0], ["Sb", "2d", 0.5, 0, 0.5], ["O", "4e", 0.1616, 0.0329, 0.2574], ["O", "4e", 0.2581, 0.6972, 0.049], ["O", "4e", 0.3583, 0.2109, 0.0518]], "relaxed_in": "r²SCAN", "starting_structure": "a calculated one from the Materials Project"}, "values": {"r²SCAN_gap_without_the_coupling_eV": 4.6, "r²SCAN_gap_with_the_coupling_eV": 4.6, "valence_top_at": "zone-boundary point k = (0.5, 0, 0)", "conduction_bottom_at": "Γ", "valence_spin_splitting_meV": 0, "valence_spin_splitting_coefficient_α_eV_Å": 0, "conduction_spin_splitting_meV": 0, "conduction_spin_splitting_coefficient_α_eV_Å": 0}, "ground_state": {"method": "r²SCAN", "program": "dft", "energy_above_hull_meV_per_atom": 0, "magnetic_order": "none"}, "notes_on_the_results": {"notes": ["Without the coupling, neither edge is a threefold level that lies clear of the other bands, so no split-off energy is given."]}, "run_times": {"this_property": ["r²SCAN+SOC single point with band energies (20 atoms, 36 k-points, with a search for the band edges): 5.5 min on 16 vCPUs (AMD EPYC)."]}}